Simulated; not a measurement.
{"fragment": "AlH2Cl", "formula": "AlH2Cl", "face": "RuAl(110)", "about": "Part of a network of reactions for the thermal atomic layer deposition of RuAl on itself. The slab was cut from the crystal at rev-vdW-DF2's lattice (a = 2.993 Å), and is 6.3 Å thick, with its lowest 50% of atoms held and Al and Ru outermost. In rev-vdW-DF2 its surface energy is 42% above that of the lowest face that was tried, (100), at chemical potentials midway between those of the film's equilibria with its two neighbouring solids. In rev-vdW-DF2's tests of this slab with Cl, CO and an adatom, a finer k-mesh than the energies' moved an energy of adsorption by up to 0.007 eV (0.4%), a wider cell (where the site was the same) by 0.01 eV (0.6%), and more held layers by 0.05 eV (2.7%), where the percentages are of those energies' mean size. The clean slab has no moment in rev-vdW-DF2, but r²SCAN+rVV10 has a magnetic state that is 1 meV an atom lower, which isn't used.", "method": "Plane-wave PAW DFT. rev-vdW-DF2 made the structures and vibrations, from starts that learned potentials proposed, and r²SCAN+rVV10, optB88-vdW and RPBE are single points on those structures. optB88-vdW is close kin to rev-vdW-DF2, so their agreement shows little, and RPBE has no dispersion, so it binds large fragments too weakly. A star marks what is adsorbed. Each fragment is alone in its cell on a clean face, where a film that grows is crowded and rough. Energies are electronic, with no zero-point energy unless they say so. The slab is Al32Ru32, with its lowest 32 atoms held, in a cell of 1.01 nm² by 22.5 Å, with a dipole correction. Its k-mesh is 2×2 shifted for structures and 3×3 for energies, which are extrapolated from a Gaussian smearing of 0.2 eV. Each energy had a search for lower electronic states. rev-vdW-DF2's also tested for a magnet, and the other methods have spin only where it found one. Free molecules and solids were relaxed in rev-vdW-DF2 too, in cells and meshes of their own, and each method has one cutoff for them and the slab. Atoms count as bonded within 1.22 times the sum of their covalent radii plus 0.1 Å, and hollows of different stacking aren't told apart. Wavenumbers are with the slab held still, so by the reduced mass the stretch of a bond to one of its atoms is too low, by up to about half where that atom is much the lighter.", "search": "The learned potential PET-MAD relaxed 40 starts, which were made by docking it at random sites. It then tried 16 changes to the lowest. Another learned potential relaxed 96 more starts. DFT relaxed 2 of the proposed structures.", "known_errors": ["Against 9 binding energies of H, O and small molecules on Ru, Rh and Ir, derived from measurements, the mean absolute error was 0.33 eV (29% of the mean size) in rev-vdW-DF2, 0.49 (43%) in r²SCAN+rVV10, 0.33 (29%) in optB88-vdW and 0.29 (25%) in RPBE. In rev-vdW-DF2, all of them were too strong. RPBE's error is mostly that of NH₃ and two alkanes, which it binds too weakly or not at all. In rev-vdW-DF2, 7 differences between them of over 0.2 eV (0.61 on average) were 25% off, and 100% had the right sign. So rev-vdW-DF2 missed our pass mark (0.2 eV and 25%, with differences under 50% off and 85% right in sign). Trends between faces are barely tested. No measured case had a halogen, a precursor or a large ligand, or was on Mo or a compound.", "In all 26 whole reactions that were checked against tabulated enthalpies (of metal halides, carbonyls and RuO₄), all four methods put the way from the gaseous precursor to the film too far uphill, by a mean 1.6 to 1.9 eV a molecule (47% to 57% of the mean size). Their spread doesn't show this error, and how it's shared among the steps is unknown.", "A random 75 early fragments were searched again, about three times as hard and from another seed. In rev-vdW-DF2 that found a state over 0.1 eV lower (3% of a mean formation energy) in 6 of them, by at most 0.8 eV. The larger ones among them had had about 50 to 65 starts on PET-MAD, where later ones have 112."], "first_starts_that_became_something_else_on_PET-MAD": {"AlHCl* + H*": 6, "AlH2* + Cl*": 5, "AlCl* + 2 H*": 3, "AlH* + Cl* + H*": 3, "others": 1}, "adsorption_energy_eV": {"reaction": "AlH2Cl(g) → AlH2Cl*", "rev-vdW-DF2": -3.84, "r²SCAN+rVV10": -4.35, "optB88-vdW": -3.66, "RPBE": -3.28, "range": "1.07 eV, 28% of their mean size (0.69 eV without RPBE)", "signs": "agree"}, "formation_energy_eV": {"reaction": "Al(solid) + HCl(g) + 0.5 H2(g) → AlH2Cl*", "rev-vdW-DF2": -4.02, "r²SCAN+rVV10": -4.44, "optB88-vdW": -4.05, "RPBE": -3.49, "range": "0.95 eV, 24% of their mean size (0.42 eV without RPBE)", "signs": "agree"}, "desorption": {"about": "Whole, by detailed balance with an ideal gas, assuming that every collision sticks with no barrier, on 15 sites a nm². It may react sooner. The adsorbate's atoms vibrate harmonically on a rigid slab, with imaginary modes and those under 50 cm⁻¹ raised to that, which understates the entropy of what is loosely bound.", "°C": [200, 300, 400], "rev-vdW-DF2_zero_point_change_on_adsorbing_eV": 0.02, "free_energy_of_adsorption_at_10_Pa_eV": {"rev-vdW-DF2": [-2.62, -2.38, -2.14], "r²SCAN+rVV10": [-3.13, -2.89, -2.65], "optB88-vdW": [-2.44, -2.2, -1.96], "RPBE": [-2.07, -1.82, -1.58]}, "log10_rate_constant_per_s": {"rev-vdW-DF2": [-23.9, -16.9, -12.1], "r²SCAN+rVV10": [-29.3, -21.4, -15.9], "optB88-vdW": [-22.0, -15.4, -10.8], "RPBE": [-18.0, -12.1, -7.9], "range": [11.3, 9.3, 8.0], "range_without_RPBE": [7.3, 6.0, 5.1]}}, "in_rev-vdW-DF2": {"bonded": "Al to 2 Al and 2 Ru; H to 1 Ru (×2)", "bonds_to_the_slab_Å": {"Al1–Ru(s)": [2.44, 2.44], "Al1–Al(s)": [2.9, 2.9], "H3–Ru(s)": [1.66], "H4–Ru(s)": [1.66]}, "own_bonds_Å": {"Al1–Cl2": 2.1, "Al1–H3": 2.0, "Al1–H4": 2.0}, "bader_charge_e": 0.53, "bader_charges_e": {"Al1": 1.96, "Cl2": -0.8, "H3": -0.31, "H4": -0.31}, "work_function_eV": {"clean": 4.91, "with_it": 5.34}, "d_band_centre_of_the_bonded_atoms_when_clean_eV": -0.83, "largest_move_of_a_slab_atom_Å": 0.14, "wavenumbers_cm-1": "34 67 168 200 229 238 246 550 565 577 1777 1780", "poses_and_their_eV_above_it_on_the_structures_mesh": [["Al to 2 Al and 2 Ru; H to 1 Ru (×2)", 0.0], ["Al to 2 Al and 2 Ru; H to 1 Ru (×2)", 0.84]], "structure_Å": "Al1 0.00 0.00 1.96; Cl2 0.01 0.00 4.06; H3 1.14 1.63 1.70; H4 -1.15 -1.62 1.70; Al(s) -1.72 1.22 -0.04; Al(s) 1.72 -1.22 -0.04; Ru(s) 0.90 1.28 0.09; Ru(s) -0.90 -1.27 0.09"}, "run_times": ["a search for a fragment's poses with the learned potential PET-MAD (68 atoms): 158 s on 16 vCPUs (Intel Xeon).", "relaxations with a learned potential, and not DFT (68 atoms): 8 s on one shared H100.", "rev-vdW-DF2 relaxation of a slab, 3 runs (64 to 68 atoms): 22 to 46 s each on 16 vCPUs (AMD EPYC).", "rev-vdW-DF2 single point on a slab, with a search for lower electronic states, 3 runs (64 to 68 atoms): 40 to 566 s each on 16 vCPUs (Intel Xeon).", "r²SCAN+rVV10 single point on a slab, with a search for lower electronic states, 2 runs (64 to 68 atoms): 60 to 78 s each on 16 vCPUs (AMD EPYC).", "optB88-vdW single point on a slab, with a search for lower electronic states, 2 runs (64 to 68 atoms): 23 to 61 s each on 16 vCPUs (AMD EPYC, Intel Xeon).", "RPBE single point on a slab, with a search for lower electronic states, 2 runs (64 to 68 atoms): 22 to 24 s each on 16 vCPUs (AMD EPYC, Intel Xeon).", "rev-vdW-DF2 force constants of an adsorbate by finite differences in the DFT code (68 atoms): 215 s on 16 vCPUs (AMD EPYC)."]}